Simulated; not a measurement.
{"formula": "Sr3CdPdO6", "space_group": "R-3c", "property": "band gap", "method": {"name": "HSE06, without phonons or spin–orbit coupling, but for the values that name the coupling", "program": "dft", "known_error": "We have no test on such crystals, and in our tests on nine compounds of Pd, Pt or Ir without moments, none an oxide, fluoride or chloride, HSE06 missed the measured gap by 0.3 eV on average, either way."}, "notes": ["If this gap lies between the filled and the empty d levels of Pd, excitations within that shell can absorb light far below it.", "Coordinates of k are in the reciprocal axes of the conventional cell."], "values": {"band_gap_eV": 3.52, "gap_type": "indirect", "valence_top_at": "zone-boundary point k = (0.5, 0.5, 0)", "conduction_bottom_at": "Γ", "least_direct_gap_eV": 3.61, "least_direct_gap_at": "zone-boundary point k = (0.5, 0.5, 0)", "band_gap_with_spin_orbit_eV": 3.52}, "structure": {"cell": {"a": 9.637, "c": 11.576}, "sites": [["Sr", "18e", 0.3649, 0, 0.25], ["Cd", "6a", 0, 0, 0.25], ["Pd", "6b", 0, 0, 0], ["O", "36f", 0.0227, 0.1788, 0.395]], "relaxed_in": "r²SCAN", "starting_structure": "a guess, made by putting other elements into another crystal's structure, and relaxing or resizing it with learned potentials"}, "ground_state": {"method": "r²SCAN", "program": "dft", "energy_above_hull_meV_per_atom": 0, "band_gap_eV": 2.22, "magnetic_order": "none"}, "notes_on_the_results": {"notes": ["Spin–orbit coupling doesn't change the gap in r²SCAN on this structure, and so is taken not to change HSE06's."]}, "run_times": {"this_property": ["HSE06 single point (22 atoms, 32 k-points): 26 s on 16 vCPUs (Intel Xeon).", "r²SCAN+SOC single point with band energies (22 atoms, 32 k-points, with a search for the band edges over many further k-points): 22 s on 16 vCPUs (Intel Xeon).", "Together these used 13 vCPU-minutes.", "Of these, the runs added for a study of the band edges with spin–orbit coupling (methods run: r²SCAN+SOC) used 5.9 vCPU-minutes.", "A calculation may also rest on runs that weren't added for it."]}}